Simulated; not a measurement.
{"formula": "BaPu(PO4)2", "space_group": "C2/m", "property": "refractive index and optical absorption", "method": {"name": "r²SCAN by independent particles, moved to HSE06's gap, without excitons, local fields, phonons or spin–orbit coupling", "program": "our DFT code", "known_error": "We have no test on magnets, and in our tests on 54 other crystals with direct gaps over 1.2 eV, it missed the refractive index measured below the gap by 3% on average."}, "notes": ["Spin–orbit coupling, which is left out, splits a partly filled f shell, and may change the gap and this spectrum markedly.", "The onsets share the error of HSE06's gap. We have no test on such magnets, and in our tests on four magnetic dioxides of actinides HSE06 missed the measured gap by 0.3 eV on average.", "Coordinates of k are in the reciprocal axes of the conventional cell.", "The remaining notes are on the crystal's structure and ground state.", "A partly filled 5f shell has several states in r²SCAN, and a calculation can end in one that is up to 0.1 eV per atom above the lowest, with another gap and another ranking of the magnetic orders.", "r²SCAN puts the filled 5f levels of plutonium too high and the empty ones too low, so the real gap may be much wider than r²SCAN's, as it was by 1.5 to 2 eV in our tests of three dioxides.", "r²SCAN can choose the wrong magnetic order, or give one to a crystal that really has none."], "caution": "Some of these results are doubtful; see the notes after them.", "structure": {"cell": {"a": 8.258, "b": 5.372, "c": 8.309, "beta": 93.28}, "sites": [["Ba", "2a", 0, 0, 0], ["Pu", "2c", 0, 0, 0.5], ["P", "4i", 0.3813, 0, 0.729], ["O", "4i", 0.2579, 0, 0.5816], ["O", "4i", 0.3108, 0, 0.8927], ["O", "8j", 0.0122, 0.2644, 0.289]], "relaxed_in": "r²SCAN", "starting_structure": "a calculated one from the Open Quantum Materials Database"}, "values": {"refractive_index_at_long_wavelengths": 1.71, "electronic_permittivity": 2.94, "refractive_index_at_589_nm": 1.74, "refractive_index_at_589_nm_by_polarisation": {"along b": 1.71, "at 24° from a": 1.73, "at 28° from c": 1.78}, "birefringence_at_long_wavelengths": 0.058, "birefringence_at_589_nm": 0.061, "abbe_number": 37, "onset_of_direct_absorption_at_1_per_μm_eV": 3.87, "onset_above_band_gap_eV": 0.8, "onset_of_direct_absorption_at_10_per_μm_eV": 4.95, "direct_absorption_at_589_nm_per_μm": 0, "efficiency_of_an_ideal_solar_cell_0.5_μm_thick_by_direct_absorption_percent": 0.9}, "ground_state": {"method": "r²SCAN", "program": "our DFT code", "energy_above_hull_meV_per_atom": 54, "magnetic_order": "ferromagnetic", "kind_of_order_is_decided_in_this_method": false}, "repeats": [{"of": "an absorption spectrum", "report": ["Optical spectrum by independent particles, in VASP with r²SCAN, on the structure that r²SCAN relaxed in our DFT code, without excitons, local fields, phonons or spin–orbit coupling. It takes from our DFT code what the highest bands add to ε₁. VASP's own direct gap at our DFT code's k-point is 1.27 eV, against 1.27 in our DFT code. VASP's spectrum is moved to the first run's gaps in HSE06, which weren't repeated here. VASP's usual k-meshes left some of the spectrum's values unsettled, so they are all from a denser run.", "It gives: Kane energy of the transition across the least direct gap, 0.00 eV; photon energy at which absorption reaches 1 per μm, 3.90 eV; height of the onset of absorption above the band gap, 0.84 eV; absorption coefficient at 589 nm, 0.00 per μm; spread of the onset of absorption between polarisations, 0.30 eV; refractive index at 589 nm, 1.74; birefringence at 589 nm, 0.061; electronic permittivity by independent particles, 2.93; Abbe number, 38.4; long-wave birefringence by independent particles, 0.058; limiting solar efficiency of a film 500 nm thick, 0.8%."]}], "notes_on_the_results": {"notes": ["Every transition is moved up by 1.87 eV, which makes the least direct gap 3.15 eV, as in HSE06. The band gap in HSE06 is 3.06 eV, and without phonons nothing is absorbed between the two.", "The transition across r²SCAN's least direct gap, at the zone-boundary point k = (0.5, 0.5, 0), is forbidden or nearly so: its Kane energy 2|p|²/m is under 0.01 eV. No transition at that point up to 3.0 eV higher has a mean Kane energy of 1 eV.", "Direct absorption that is under 1 per μm, but can still matter in a thick piece, begins at the least direct gap of 3.15 eV.", "Some polarisation reaches 1 per μm at 3.84 eV, and at 4.13 eV all of them do, a spread of 0.29 eV. The first polarisation lies at 21° from a and the last at 9° from c, 81° apart.", "Up to 10 eV, the mean ε₂, smoothed by 0.1 eV, has peaks of 0.29 at 4.2 eV, 1.2 at 5.1 eV, 1.3 at 6.2 eV and 1.5 at 8.5 eV.", "Sunlight (AM1.5G) offers 1.5 mA/cm² above the band gap of 3.06 eV, of which a film 500 nm thick on a mirror, with no reflection at its front, absorbs 0.3 by direct transitions. With only the radiative loss of a perfect absorber with that gap, a film's efficiency would be 0.9%. That is as uncertain as the absorption near the edge.", "The shift exceeds the gap that it corrects, so the strength of the absorption near the edge is uncertain. Where that absorption is strong, the index is uncertain too, even at long wavelengths. In a magnet one shift for all transitions is crude, and those within an ion's own shell, which colour many such crystals, are missing. With Pu, spin–orbit coupling could lower the edge by anything from almost nothing to about 1.2 eV, and no value from this spectrum is corrected for that. If p, d or f levels of Pu form a band edge, spin–orbit coupling mixes them, which can brighten a weak or forbidden transition, though not one that parity forbids, and can shrink the spread between polarisations. r²SCAN misplaces the f levels of Pu, so the transitions from or to them are unreliable.", "The remaining notes are on the crystal's structure and ground state.", "The crystal lies 54 meV per atom above another structure of this formula, one built by analogy with a form of BaNpP₂O₈, in space group C2/c.", "The ground state's moments on plutonium are the spins alone, without the orbital moments that spin–orbit coupling brings. The real moments on plutonium, and their order, may be quite different, or they may vanish.", "The magnetic order is undecided, since the lowest states are too close to rank with confidence."]}, "run_times": {"this_property": ["Our DFT code, HSE06 single point with band energies, 2 runs (12 atoms, 48 k-points, bands at 4 k-points, spin-polarised): 3.1 to 3.6 min each on 16 vCPUs.", "Our DFT code, PBEsol+U single point, 2 runs (12 atoms, 18 k-points, spin-polarised): 9 to 15 s each on 4 vCPUs (Intel Xeon).", "Our DFT code, PBEsol+U search for the lowest filling of the orbitals (12 atoms, 18 k-points, spin-polarised, light settings): 27 s on 4 vCPUs (Intel Xeon).", "Our DFT code, r²SCAN single point with independent-particle optics, 2 runs (12 atoms, 240 k-points, spin-polarised): 81 s (1 k-point for the optics, 34 empty bands) and 2.2 min (56 empty bands, k·p interpolation between the k-points) on 16 vCPUs.", "Together these used 2.8 vCPU-hours."]}}